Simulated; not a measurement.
{"film": "amorphous In–Zn oxide (In:Zn = 2:1)", "defect": "one added H", "method": "Plane-wave PAW DFT in VASP 6.6.1, with the potentials In_d, Ga_d_GW, Zn, O and H, at 450 eV, in a periodic amorphous cell of about 72 metal atoms, made self-consistent at the one k-point (¼, ¼, ¼). Each run begins with a rough one in PBEsol, which in a charged cell gives a BRMIX warning, as it starts from neutral atoms. Every run is a single point at a structure that r²SCAN relaxed in our DFT code, in a cell that a learned potential had quenched. A defect's structure is a minimum from a search about one site. It needn't be the lowest there, nor its charge the stable one. The cell has one defect for about 100 O, and a uniform background cancels any charge. Its O are matched to the perfect film's by the least movement, which also names any vacant site, and a distance from the defect is from the nearest of that site and its H. The O K edge is the absorption of X-rays by one O's 1s electron, in the dipole approximation, as the mean of three polarisations. The cell is made self-consistent, without spin, with a whole 1s electron or half of one taken from that O and from the cell, in the meta-GGA r²SCAN or LAK. With that density held, the empty levels are found at four special k-points. A line's energy is its level, plus the cost in total energy of the whole hole in the same functional, plus one constant for each method, which puts crystalline ZnO's highest peak at 537.6 eV, the median of seven published spectra, which span 1.1 eV. Lines are Gaussians, 1 eV wide at half height, and there are no vibrations or excitations of a second electron. Everything is for 528 to 548 eV. The edge is where the cross-section first reaches 0.25 Mb, the mean energy is weighted by it, and a peak is a maximum that stands out by 3% of the highest. An initial-state shift is the depth of r²SCAN's 1s level with no hole, less the mean in the perfect cell. For that, the levels of the half of the atoms that lie furthest from the defect are aligned with the perfect cell's. The O is the hydroxyl's, or at a vacancy the one within 4 Å whose level the vacancy changes most, up or down. It's compared with the O at the same site of the perfect film. A film's spectrum would be the mean over all its O. The initial-state shifts aren't corrected for the charged defect's periodic images or background. In, Ga and Zn count as bonded to O within 2.65, 2.35 and 2.5 Å, and to H within 2.45, 2.2 and 2.25, and H to O within 1.3.", "film's_making": "The film is modelled by 8 cubic, periodic and stoichiometric cells of 168 atoms, with no surface and no hydrogen of their own. A learned potential cooled each from a melt, at 30 K/ps from 1,900 to 700 K, at no pressure. Most compositions were cooled more slowly, but those like this one then tend to crystallise. r²SCAN relaxed the cells to zero pressure, though a cube keeps a shear stress of about 1 GPa, and aged them: it put a vacancy (neutral, and +2) or a proton at each O, or a hydride beside each metal atom, relaxed, undid that and relaxed again, and kept any form that was over 0.04 eV lower with no O–O or metal–metal bond. A wider search can still find lower ones. A sputtered or ALD film isn't made so, and its structure may differ.", "known_errors": "At three sites in r²SCAN with a whole hole, a 3×3×3 mesh in place of the four k-points changed the cross-section by 1% on average, and moved the edge and peaks by at most 0.1 eV, though a faint peak can come or go. No larger cell was tried, and no second code has repeated a spectrum.", "lab_check": "Six measured peaks of crystalline β-Ga₂O₃, In₂O₃ and Mg(OH)₂ were compared with our nearest ones. On the scale that we had fixed beforehand, from the highest peaks of ZnO and MgO, r²SCAN's with a whole hole were 1.0 eV off on average, or 30% of the peaks' spacing, which misses our bar of 15%. That matched different peaks of MgO, so after seeing the spectra we set the scale here on ZnO alone. On it the miss is 0.5 eV (15%) with a whole hole in either functional, which is no fresh test. Half a hole does as well on the oxides, but gives no separate first peak in the hydroxide. The heights weren't checked, and we found no measured spectrum of a film like these or of a defect.", "series": "O K edges: added H atoms in amorphous In–Zn oxide (In:Zn = 2:1)", "cell": {"name": "cell 2, site 166, from a later search", "atoms_with_no_defect": "In48 Zn24 O96", "side_Å": 13.0, "film's_density_g/cm³": 6.48}, "charge": "+1", "hydrogen_is": "a hydroxyl", "atoms_within_4_Å_of_the_defect_or_described_below,_by_their_numbers_in_this_cell,_xyz_in_Å": "H 168: 0.00 0.00 0.00; O 112: 0.88 -0.47 0.03; O 78: -1.17 1.20 -0.19; Zn 54: -0.74 1.16 -2.08; In 23: 1.22 -1.27 -1.88; O 103: -0.72 -0.75 -2.44; In 35: 1.15 -1.74 1.66; O 141: -0.75 -2.61 1.31; In 25: -0.21 3.04 0.30; Zn 68: -2.01 -1.40 1.91; Zn 65: 1.90 1.71 1.92; O 158: 2.19 0.69 -2.24; O 166: 2.25 -0.06 2.51; O 97: -2.70 0.29 2.07; O 149: 2.04 2.80 0.31; In 14: -3.23 1.48 0.30; O 105: 0.25 2.60 2.47; O 142: 0.22 3.06 -1.94; In 37: -1.70 1.92 3.00", "about_this_form": ["The film doesn't go back once this defect is undone, so its changes include a lasting rearrangement."], "O": "atom 112", "is": "a hydroxyl's O", "neighbours_(and_how_many_O_each_metal_has)": "In at 2.08 Å (5 O), In at 2.10 Å (5 O); H at 0.997 Å", "from_the_defect_Å": 1.0, "in_the_perfect_film": "Zn at 2.07 Å (4 O), Zn at 2.07 Å (4 O), In at 2.10 Å (5 O), In at 2.11 Å (6 O)", "moved_from_there_Å": 0.25, "initial-state_shift_in_r²SCAN_eV": 0.32, "of_which_the_change_from_the_perfect_film_eV": 0.5, "absorption_in_the_perfect_film": {"cross-section_in_Mb_at_every_0.5_eV_from_528_eV": {"r²SCAN, whole hole": "0.00 0.00 0.00 0.00 0.02 0.07 0.18 0.34 0.51 0.68 0.76 0.72 0.67 0.67 0.67 0.60 0.56 0.63 0.71 0.71 0.67 0.71 0.75 0.74 0.69 0.63 0.56 0.52 0.48 0.44 0.41 0.44 0.46 0.47 0.44 0.38 0.35 0.36 0.35 0.34 0.34", "r²SCAN, half a hole": "0.00 0.00 0.00 0.02 0.05 0.13 0.24 0.36 0.51 0.70 0.80 0.76 0.75 0.81 0.76 0.64 0.61 0.69 0.77 0.76 0.76 0.81 0.86 0.89 0.88 0.78 0.71 0.68 0.61 0.55 0.54 0.56 0.59 0.57 0.49 0.44 0.44 0.42 0.41 0.39 0.38", "LAK, whole hole": "0.00 0.00 0.00 0.01 0.03 0.08 0.20 0.36 0.52 0.68 0.74 0.70 0.65 0.66 0.66 0.58 0.55 0.62 0.69 0.66 0.63 0.68 0.70 0.67 0.64 0.60 0.54 0.51 0.48 0.44 0.42 0.44 0.46 0.47 0.44 0.38 0.35 0.34 0.34 0.34 0.33"}, "peaks_in_eV_(and_Mb)": {"r²SCAN, whole hole": "533.0 (0.76), 537.2 (0.72), 539.1 (0.75), 544.4 (0.47)", "r²SCAN, half a hole": "533.0 (0.81), 534.6 (0.81), 539.7 (0.89), 544.1 (0.59)", "LAK, whole hole": "533.0 (0.74), 534.8 (0.67), 537.1 (0.69), 539.0 (0.70), 544.4 (0.47)"}, "edge_eV": {"r²SCAN, whole hole": 531.23, "r²SCAN, half a hole": 531.06, "LAK, whole hole": 531.17}, "mean_energy_eV": {"r²SCAN, whole hole": 538.7, "r²SCAN, half a hole": 538.86, "LAK, whole hole": 538.68}}, "absorption_with_the_defect": {"cross-section_in_Mb_at_every_0.5_eV_from_528_eV": {"r²SCAN, whole hole": "0.00 0.00 0.00 0.00 0.00 0.00 0.01 0.05 0.13 0.29 0.46 0.58 0.58 0.48 0.41 0.45 0.56 0.66 0.69 0.74 0.82 0.83 0.87 1.05 1.26 1.27 1.02 0.77 0.60 0.52 0.47 0.44 0.42 0.39 0.36 0.36 0.37 0.35 0.32 0.32 0.34", "r²SCAN, half a hole": "0.00 0.00 0.00 0.00 0.00 0.01 0.03 0.09 0.18 0.31 0.45 0.59 0.66 0.57 0.47 0.44 0.45 0.45 0.47 0.55 0.61 0.62 0.69 0.81 0.99 1.24 1.53 1.47 1.17 0.92 0.76 0.67 0.59 0.50 0.47 0.47 0.44 0.40 0.39 0.39 0.40", "LAK, whole hole": "0.00 0.00 0.00 0.00 0.00 0.00 0.01 0.04 0.12 0.27 0.44 0.56 0.56 0.48 0.42 0.47 0.59 0.69 0.71 0.74 0.80 0.81 0.84 1.01 1.20 1.20 0.97 0.76 0.59 0.51 0.48 0.45 0.43 0.40 0.37 0.36 0.36 0.34 0.31 0.31 0.34"}, "peaks_in_eV_(and_Mb)": {"r²SCAN, whole hole": "533.7 (0.60), 540.3 (1.31)", "r²SCAN, half a hole": "533.9 (0.66), 541.2 (1.56)", "LAK, whole hole": "533.7 (0.58), 540.3 (1.24)"}, "edge_eV": {"r²SCAN, whole hole": 532.39, "r²SCAN, half a hole": 532.27, "LAK, whole hole": 532.43}, "mean_energy_eV": {"r²SCAN, whole hole": 539.6, "r²SCAN, half a hole": 540.14, "LAK, whole hole": 539.6}}, "change_from_the_perfect_film_eV": {"edge": {"r²SCAN, whole hole": 1.16, "r²SCAN, half a hole": 1.21, "LAK, whole hole": 1.27}, "mean energy": {"r²SCAN, whole hole": 0.91, "r²SCAN, half a hole": 1.29, "LAK, whole hole": 0.92}}, "run_times": ["r²SCAN ground state, with core levels and field gradients, in VASP, 2 runs (168 to 169 atoms): 731 to 858 s each on 16 vCPUs (AMD EPYC).", "r²SCAN single point with a core hole, and its absorption at that density, in VASP, 2 runs (168 to 169 atoms): 2,006 to 2,960 s each on 16 vCPUs (AMD EPYC).", "r²SCAN single point with half a core hole, and its absorption at that density, in VASP, 2 runs (168 to 169 atoms): 1,644 to 3,193 s each on 16 vCPUs (AMD EPYC, Intel Xeon).", "LAK single point with a core hole, and its absorption at that density, in VASP, 2 runs (168 to 169 atoms): 2,204 to 2,802 s each on 16 vCPUs (AMD EPYC).", "LAK ground state, with core levels and field gradients, in VASP, 2 runs (168 to 169 atoms): 546 to 671 s each on 16 vCPUs (AMD EPYC, Intel Xeon)."]}